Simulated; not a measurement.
{"formula": "FeNi3", "space_group": "Pm-3m", "property": "the elastic constants, and the bulk, shear and Young's moduli", "method": {"name": "small strains, starting from the crystal as relaxed in LAK", "program": "VASP 6.6.1", "run_in": "LAK", "as_run": ["VASP strained the relaxed crystal, in LAK."], "in_general": "The cell is strained slightly along each independent direction, its atoms are relaxed, and the elastic constants are read from the stresses, in the ground state's own method and magnetic order. The moduli are Hill's means for a dense polycrystal at 0 K. They say how a perfect crystal gives at first, and nothing of when it yields or breaks. Our DFT code, VASP or ABINIT gives the forces and stresses, and our own scripts fit the constants to them. Outside our DFT code they also relax the atoms, and they correct VASP's stress for its cutoff."}, "notes": ["VASP strained the relaxed crystal, in LAK."], "structure": {"cell": {"a": 3.59}, "sites": [["Fe", "1a", 0, 0, 0], ["Ni", "3c", 0, 0.5, 0.5]], "relaxed_in": "LAK", "starting_structure": "a measured one from the Crystallography Open Database"}, "values": {"bulk_modulus_in_GPa": 175, "shear_modulus_in_GPa": 98, "Young's_modulus_in_GPa": 249}, "notes_on_the_results": {"notes": ["Elastic constants in GPa (atoms relaxed under strains of about 2%): C₁₁ = 259, C₁₂ = 133, C₄₄ = 133.", "A polycrystal, by Hill's mean: bulk modulus 175 GPa, shear modulus 98.4 GPa, Young's modulus 249 GPa, Poisson's ratio 0.26."]}, "run_times": {"this_calculation": ["The learned potential PET-OMat, finite-difference Hessian to precondition DFT's relaxation, 3 runs (4 atoms): 1 s each on 4 vCPUs (AMD EPYC), summing to 3 s.", "VASP, LAK relaxation in a fixed cell for the elastic constants, 2 runs (4 atoms, 21×21×21 k-mesh, spin-polarised, 1 step): 38 to 40 min each on 32 vCPUs (Intel Xeon).", "VASP, LAK relaxation in a fixed cell for the elastic constants (4 atoms, 21×21×21 k-mesh, spin-polarised, 1 step): 9.7 min on 16 vCPUs (AMD EPYC).", "Together these used 45 vCPU-hours."]}}